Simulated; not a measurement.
{"formula": "Pr8B7Cl7", "space_group": "P-1", "property": "band gap", "method": {"name": "HSE06, without phonons or spin–orbit coupling", "program": "our DFT code", "known_error": "In our tests HSE06 closed several narrow gaps, of up to 0.3 eV, and an optical one of 0.75 eV. A zero can also be false where the real crystal has a lower symmetry."}, "notes": ["The calculation keeps the crystal's symmetry, so it could miss a gap that needs orbitals or charges to order, or atoms to pair.", "The remaining notes are on the crystal's structure and ground state.", "Pr is calculated as trivalent, with its 4f electrons held in the core, so their moment and levels are left out. Its PAW file is pslibrary's, regenerated with an added f projector that was set by agreement with VASP."], "structure": {"cell": {"a": 7.79, "b": 9.173, "c": 14.366, "alpha": 81.87, "beta": 82.15, "gamma": 64.87}, "sites": [["Pr", "2i", 0.0049, 0.2816, 0.4166], ["Pr", "2i", 0.1113, 0.2949, 0.9682], ["Pr", "2i", 0.1427, 0.8403, 0.7999], ["Pr", "2i", 0.157, 0.5811, 0.2571], ["Pr", "2i", 0.3676, 0.4184, 0.7442], ["Pr", "2i", 0.3825, 0.16, 0.2001], ["Pr", "2i", 0.3816, 0.72, 0.0341], ["Pr", "2i", 0.4916, 0.7308, 0.5749], ["B", "2i", 0.0055, 0.3719, 0.2327], ["B", "2i", 0.0972, 0.5778, 0.874], ["B", "2i", 0.1114, 0.4228, 0.1262], ["B", "2i", 0.2912, 0.4623, 0.068], ["B", "2i", 0.2875, 0.538, 0.9321], ["B", "2i", 0.4916, 0.6435, 0.7475], ["B", "2i", 0.4937, 0.579, 0.8673], ["Cl", "1a", 0, 0, 0], ["Cl", "1d", 0.5, 0, 0], ["Cl", "2i", 0.1082, 0.9739, 0.6031], ["Cl", "2i", 0.1718, 0.3594, 0.5704], ["Cl", "2i", 0.2355, 0.1338, 0.7915], ["Cl", "2i", 0.2564, 0.8805, 0.2116], ["Cl", "2i", 0.3212, 0.6332, 0.432], ["Cl", "2i", 0.3838, 0.0246, 0.3971]], "relaxed_in": "r²SCAN", "starting_structure": "a measured one from the Crystallography Open Database"}, "values": {"band_gap_eV": 0.0}, "ground_state": {"method": "r²SCAN", "program": "our DFT code", "energy_above_hull_meV_per_atom": 0, "band_gap_eV": 0.0, "magnetic_order_without_4f_moments": "none"}, "notes_on_the_results": {"notes": ["The valence and conduction bands overlap, by at least 0.20 eV."]}, "run_times": {"this_property": ["Our DFT code, HSE06 single point with band energies (44 atoms, 6 k-points, bands at 12 k-points): 14 min on 32 vCPUs (AMD EPYC)."]}}